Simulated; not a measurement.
{"formula": "PtCu2Au8", "space_group": "C2/m", "property": "orbital make-up of the electronic states", "method": {"name": "r²SCAN, with Löwdin's projections of the states", "program": "our DFT code", "known_error": "In our tests on 61 crystals, our DFT code and VASP agreed within 0.05 eV on a centre and 1 point on a share nine times in ten, but another choice of orbitals often changes a share by 10 to 60% of itself, and typically moves a centre by 0.1 eV, or by 0.3 for an early metal's d and 0.7 for a metal's p."}, "notes": ["Our DFT code projects the states on free atoms' orbitals, made orthogonal by Löwdin's method, and our own script averages over energy, so counts and shares are approximate.", "A shell's centre is the mean energy of the middle 80% of its filled states, over all its element's atoms, and its marks are the means around their 10% and 90% points. Its count includes its share of the bonds, so a formally empty shell has one too.", "Energies are from the Fermi level, and states are counted down to −12 eV. A shell may have gaps between its marks, so its centre is a mean and needn't be a level. Weight in a distant band can pull a mark far out, and the centre too.", "Densities of states are of both spins, and are converged to about 5%, except beside narrow peaks and in dips. Those at the Fermi level are averaged over about 0.1 eV, so beside a steep edge they take in its tail.", "These states are calculated without spin–orbit coupling, which would split Au 5d and Pt 5d."], "caution": "Some of these results are doubtful; see the notes after them.", "values": {"filled_shells": {"Pt 5d": {"electrons_per_atom": 9.3, "centre_eV": -2.48, "lower_mark_eV": -5.6, "upper_mark_eV": -1.0}, "Cu 3d": {"electrons_per_atom": 9.8, "centre_eV": -2.38, "lower_mark_eV": -4.2, "upper_mark_eV": -1.6}, "Au 5d": {"electrons_per_atom": 9.7, "centre_eV": -4.47, "lower_mark_eV": -6.5, "upper_mark_eV": -2.1}}, "states_at_the_fermi_level_per_eV_per_atom": 0.3, "mean_states_per_eV_per_atom_in_ranges_from_the_fermi_level": {"−1.5 to 0 eV": 0.53, "−0.3 to 0 eV": 0.3, "0 to 0.3 eV": 0.3, "0 to 1.5 eV": 0.28}, "shares_at_the_fermi_level_percent": {"Au 5d": 23, "Pt 5d": 14, "Cu 3d": 6, "the rest": 57}, "states_at_the_fermi_level_per_eV_per_atom_of_its_element": {"Pt 5d": 0.45, "Cu 3d": 0.1, "Au 5d": 0.094}}, "structure": {"cell": {"a": 14.342, "b": 4.077, "c": 6.416, "beta": 107.38}, "sites": [["Pt", "2a", 0, 0, 0], ["Cu", "4i", 0.2738, 0, 0.36], ["Au", "4i", 0.1007, 0, 0.4605], ["Au", "4i", 0.1816, 0, 0.9158], ["Au", "4i", 0.3551, 0, 0.7967], ["Au", "4i", 0.454, 0, 0.2705]], "relaxed_in": "r²SCAN", "starting_structure": "a calculated one from the Alexandria database"}, "ground_state": {"method": "r²SCAN", "program": "our DFT code", "energy_above_hull_meV_per_atom": 40, "magnetic_order": "none"}, "notes_on_the_results": {"notes": ["Within 1.5 eV of the Fermi level the density of states, per eV and atom and averaged over about 0.1 eV, is highest (1.38) at the lower end of that range. Within 1.5 eV of the Fermi level it is lowest (0.25) at +1.00 eV.", "The rest of the states lies in shells that aren't named, such as most elements' outer s, or in no orbital, as between the atoms. At the Fermi level it is so large that the named shells are a poor description. Most metals' empty p shells aren't projected on, so their neighbours' counts and shares take in part of that weight."]}, "run_times": {"this_property": ["Our DFT code, r²SCAN single point with density of states (11 atoms, 486 k-points, 3,179-point k-mesh for the density of states): 2.6 min on 16 vCPUs (Intel Xeon)."]}}